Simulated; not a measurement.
{"formula": "TaRuRhPd", "space_group": "Pmmm", "property": "orbital make-up of the electronic states", "method": {"name": "r²SCAN, with Löwdin's projections of the states", "program": "our DFT code", "known_error": "In our tests on 61 crystals, our DFT code and VASP agreed within 0.05 eV on a centre and 1 point on a share nine times in ten, but another choice of orbitals often changes a share by 10 to 60% of itself, and typically moves a centre by 0.1 eV, or by 0.3 for an early metal's d and 0.7 for a metal's p."}, "notes": ["Our DFT code projects the states on free atoms' orbitals, made orthogonal by Löwdin's method, and our own script averages over energy, so counts and shares are approximate.", "A shell's centre is the mean energy of the middle 80% of its filled states, over all its element's atoms, and its marks are the means around their 10% and 90% points. Its count includes its share of the bonds, so a formally empty shell has one too.", "Energies are from the Fermi level, and states are counted down to −12 eV, or −17 for Ta 5d. A shell may have gaps between its marks, so its centre is a mean and needn't be a level. Weight in a distant band can pull a mark far out, and the centre too.", "Densities of states are of both spins, and are converged to about 5%, except beside narrow peaks and in dips. Those at the Fermi level are averaged over about 0.1 eV, so beside a steep edge they take in its tail.", "The rest of the states lies in shells that aren't named, such as most elements' outer s, or in no orbital, as between the atoms. Most metals' empty p shells aren't projected on, so their neighbours' counts and shares take in part of that weight.", "These states are calculated without spin–orbit coupling, which would split Ta 5d."], "structure": {"cell": {"a": 3.771, "b": 3.893, "c": 3.99}, "sites": [["Ta", "1a", 0, 0, 0], ["Ru", "1f", 0.5, 0.5, 0], ["Rh", "1d", 0.5, 0, 0.5], ["Pd", "1g", 0, 0.5, 0.5]], "relaxed_in": "r²SCAN", "starting_structure": "a calculated one from the Alexandria database"}, "values": {"filled_shells": {"Ta 5d": {"electrons_per_atom": 3.7, "centre_eV": -3.22, "lower_mark_eV": -5.6, "upper_mark_eV": -0.9}, "Ru 4d": {"electrons_per_atom": 7.3, "centre_eV": -2.53, "lower_mark_eV": -5.2, "upper_mark_eV": -0.6}, "Rh 4d": {"electrons_per_atom": 8.2, "centre_eV": -3.03, "lower_mark_eV": -5.3, "upper_mark_eV": -1.0}, "Pd 4d": {"electrons_per_atom": 9.1, "centre_eV": -4.01, "lower_mark_eV": -5.6, "upper_mark_eV": -1.7}}, "states_at_the_fermi_level_per_eV_per_atom": 0.64, "mean_states_per_eV_per_atom_in_ranges_from_the_fermi_level": {"−1.5 to 0 eV": 0.94, "−0.3 to 0 eV": 0.67, "0 to 0.3 eV": 0.68, "0 to 1.5 eV": 0.48}, "shares_at_the_fermi_level_percent": {"Ru 4d": 38, "Rh 4d": 30, "Pd 4d": 14, "Ta 5d": 9, "the rest": 9}, "states_at_the_fermi_level_per_eV_per_atom_of_its_element": {"Ta 5d": 0.23, "Ru 4d": 0.96, "Rh 4d": 0.76, "Pd 4d": 0.35}}, "ground_state": {"method": "r²SCAN", "program": "our DFT code", "energy_above_hull_meV_per_atom": 50, "magnetic_order": "none"}, "notes_on_the_results": {"notes": ["Within 1.5 eV of the Fermi level the density of states, per eV and atom and averaged over about 0.1 eV, is highest (1.24) at the lower end of that range. Within 1.5 eV of the Fermi level it is lowest (0.14) at +0.95 eV."]}, "run_times": {"this_property": ["Our DFT code, r²SCAN single point with density of states (4 atoms, 810 k-points, 17×17×17 k-mesh for the density of states): 33 s on 4 vCPUs (AMD EPYC)."]}}